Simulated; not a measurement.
{"formula": "Na2GeBr4", "space_group": "Pbam", "property": "spin–orbit splittings at the band edges", "method": {"name": "r²SCAN with spin–orbit coupling", "program": "dft", "known_error": "In our tests on 11 semiconductors with no atom heavier than tellurium, r²SCAN's split-off energies were typically 5% under the measured ones (in Carrier and Wei, arXiv:cond-mat/0403409), while its gaps are usually too narrow, and its spin splittings have had only one test against measurement (Sakano et al., arXiv:1205.3005)."}, "notes": ["The bands, and so the gap, were made self-consistent with spin–orbit coupling, with no atom moved.", "The crystal has an inversion, which with time reversal keeps every level twofold, so no band's spins are split.", "Coordinates of k are in the reciprocal axes of the conventional cell.", "The remaining notes are on the crystal's structure and ground state.", "The gap of a halide in r²SCAN+rVV10 is typically 25 to 35% too narrow, by our tests."], "values": {"r²SCAN_gap_without_the_coupling_eV": 2.93, "r²SCAN_gap_with_the_coupling_eV": 2.89, "valence_top_at": "near k = (0.5, 0, 0.23)", "conduction_bottom_at": "zone-boundary point k = (0.5, 0.5, 0)", "valence_spin_splitting_meV": 0, "valence_spin_splitting_coefficient_α_eV_Å": 0, "conduction_spin_splitting_meV": 0, "conduction_spin_splitting_coefficient_α_eV_Å": 0}, "structure": {"cell": {"a": 7.448, "b": 12.662, "c": 4.083}, "sites": [["Na", "4g", 0.0985, 0.3175, 0], ["Ge", "2b", 0, 0, 0.5], ["Br", "4g", 0.253, 0.041, 0], ["Br", "4h", 0.1178, 0.7909, 0.5]], "relaxed_in": "r²SCAN+rVV10", "starting_structure": "a calculated one, made by putting other elements into a structure from the Materials Project or the Crystallography Open Database and relaxing it with the learned potential PET-OMat"}, "ground_state": {"method": "r²SCAN+rVV10", "program": "dft", "energy_above_hull_meV_per_atom": 23, "magnetic_order": "none"}, "notes_on_the_results": {"notes": ["Without the coupling, neither edge is a threefold level that lies clear of the other bands, so no split-off energy is given."]}, "run_times": {"this_property": ["r²SCAN single point, 2 runs (14 atoms): 16 s (24 k-points) and 16 s (135 k-points) on 4 vCPUs (Intel Xeon).", "r²SCAN single point with band energies, 2 runs (14 atoms, 24 k-points): 6 s (bands at 68 k-points) and 6 s (bands at 39 k-points) on 16 vCPUs (AMD EPYC).", "r²SCAN single point with band energies (14 atoms, 24 k-points, bands at 10 k-points): 13 s on 4 vCPUs (Intel Xeon).", "r²SCAN+SOC single point with band energies (14 atoms, 24 k-points, with a search for the band edges over many further k-points): 15 s on 16 vCPUs (Intel Xeon).", "Together these used 10 vCPU-minutes."]}}